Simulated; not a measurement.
{"material": "rutile TiO₂ with 1 Be for Ti and 1 O vacancy in 12 formula units, in the lowest arrangement found, stress-free", "wanted": "its permittivity, soft modes and gap, as a capacitor's dielectric", "series": ["rutile TiO₂ with 1 M for Ti and 1 O vacancy in 12 formula units, in the lowest arrangement found, stress-free: M changes", "rutile TiO₂ with n times 1 Be for Ti and 1 O vacancy, in the lowest arrangement found, stress-free: the share changes"], "method": "Plane-wave PAW DFT in VASP 6.6.1 (a patched build, r10 and r13), at 0 K and without spin, in a neutral periodic cell, Ti₁₁BeO₂₃. It has a cutoff of 600 eV, mostly the GW potentials, a correction for Pulay stress, and 8 k-points, moved a quarter of a step off Γ. The learned potential PET-MAD relaxed all 8 distinct arrangements of the added and missing atoms. It then searched for distortions from 178 shaken starts, and PBEsol relaxed its lowest 2 minima and went on from the lowest. The arrangements had two searches, of which the second and longer favoured symmetric ones, and replaced the first only if PBEsol put it 3 meV per formula unit lower. Each functional relaxed the atoms and the lattice itself, and went on downhill wherever a vibration at Γ was unstable, alone or with a strain, whose stiffness was taken from the learned potential. So only distortions with this cell's period were tried. Force constants are by central differences: along all 102 directions in PBEsol, and along the soft and polar ones (22 in r²SCAN+rVV10 and 23 in the LDA) in the others, with PBEsol's between the rest. Optical permittivities and Born charges are by perturbation theory, which VASP doesn't have for meta-GGAs. So each permittivity that is labelled r²SCAN+rVV10 has that functional's structure and forces, but PBEsol's optical part and Born charges on that structure. For fields of 1 MV/cm, the atoms are relaxed at fixed strain under the field's forces on their zero-field Born charges, with the symmetry that the field leaves. Gaps are on a finer mesh through Γ. A hybrid's is for the r²SCAN+rVV10 structure, as PBEsol's gap there plus the hybrid's change from it on a coarse mesh. The dielectric-dependent hybrid is PBE0 with its share of exact exchange set to 1 over PBEsol's mean optical permittivity there.", "definitions": "Permittivities are relative and at fixed strain, for one domain with classical ions at 0 K, and have no part from moving walls, hopping defects or carriers. a, b and c are the conventional axes of the ideal rutile structure, as this cell deforms them. Where it shears them, values along a, b and c are along the three perpendicular directions that lie nearest to them. A mean is a third of the trace. A numerical range is for every force constant being 0.1 eV/Å² stiffer or softer, and a permittivity is given as over a value where a direction that carries a dipole is too flat to resolve. The permittivity between two fields is the change in electric displacement over the change in field, each applied to the relaxed cell. An axis's soft mode is the lowest transverse vibration that gives at least a tenth of the ions' permittivity along it, or else the one that gives most. Where several give about a tenth, a slight change in the forces can change which that is. A negative frequency is an imaginary one. A polar distortion is one that allows a polarisation which the ions on their ideal sites wouldn't, and may be only a dopant's off-centring. Shifts are from the nearest ideal sites, less the anions' mean shift. Their polarisation has no part from the electrons, and includes that of the atoms that move around a dopant or vacancy, which isn't ferroelectricity. Space groups hold within 0.012 Å, and coordinations are Hoppe's effective ones. A cell's framework is the bonds of the cations on Ti's sites, up to 1.3 times each one's mean length. The cell counts as its phase while it keeps most of the ideal framework's bonds, gains few others, and keeps roughly its shape, so it may be tilted, distorted, or rebuilt around a dopant.", "known_errors": ["Against measurements, where the first method is judged by marks that were set beforehand. In these checks alone, a cell with any polar distortion counts as having a 1/ε of 0, since none of the measured crystals is ferroelectric.", "1/ε of rutile, anatase, SnO₂ and GeO₂ at room temperature, in r²SCAN+rVV10, PBEsol and the LDA: 7 values are off by a mean 27%, 31% and 21%, or with signs −23%, −31% and −19% (mark 20%). That misses.", "1/ε of rutile, titanates and BaZrO₃ under 50 K, in r²SCAN+rVV10, PBEsol and the LDA: 6 values are off by a mean 32%, 49% and 31%, or with signs −27%, −49% and −2.7% (mark 20%). That misses.", "1/ε between undoped oxides or their axes, in r²SCAN+rVV10, PBEsol and the LDA: 20 changes are off by 23%, 24% and 26% of their mean size (mark 50%); the sign is right in 20, 20 and 20 of 20 (mark 80%). That passes. Scored again afterwards, with each polar cell's own permittivity: 20 changes are off by 24%, 26% and 26% of their mean size; the sign is right in 20, 19 and 20 of 20.", "1/ε with doping or alloying, in rutile, perovskites and MgO, where Al in rutile has only a sign, in r²SCAN+rVV10, PBEsol and the LDA: 7 changes are off by 132%, 122% and 136% of their mean size (mark 50%); the sign is right in 8, 5 and 7 of 10 (mark 80%). That misses. Scored again afterwards, with each polar cell's own permittivity: 7 changes are off by 62%, 72% and 63% of their mean size; the sign is right in 8, 6 and 7 of 10.", "SrTiO₃'s permittivity between ±1 MV/cm at room temperature, from a fit that is probably extrapolated, and which of two directions in rutile a field lowers more, in r²SCAN+rVV10, PBEsol and the LDA: 1 value is off by 39%, 54% and 17%, or with signs 39%, 54% and 17% (mark 30%); the sign is right in 1, 1 and 1 of 1 (mark 100%). That misses.", "Undoped oxides' soft modes at room temperature, in r²SCAN+rVV10, PBEsol and the LDA: 11 values are off by a mean 17%, 27% and 15%, or with signs −14%, −27% and −9% (mark 15%). That misses.", "Undoped oxides' lattice constants at room temperature, in r²SCAN+rVV10, PBEsol and the LDA: 12 values are off by a mean 0.2%, 0.3% and 1.2%, or with signs −0.2%, −0.3% and −1.2% (mark 0.5%). That passes.", "Undoped oxides' optical permittivity, which for the first method is PBEsol's on its structure, in r²SCAN+rVV10, PBEsol and the LDA: 7 values are off by a mean 15%, 16% and 15%, or with signs 15%, 16% and 15% (mark 10%). That misses.", "Undoped oxides' gaps, mostly optical ones, in HSE06, the dielectric-dependent hybrid, r²SCAN+rVV10, PBEsol and the LDA: 18 values are off by a mean 8%, 6%, 29%, 42% and 40%, or with signs −2.6%, 3.0%, −29%, −42% and −40% (mark 10%); 11 changes are off by 38%, 20%, 38%, 48% and 43% of their mean size (mark 50%); the sign is right in 10, 11, 10, 9 and 10 of 11 (mark 80%). That passes.", "Undoped rutile TiO₂ is much too soft here. Its permittivity in r²SCAN+rVV10 is about 270 along a and 440 along c, against a measured 90 and 167 at room temperature, and 115 and 251 at 4 K (Samara and Peercy). So it probably turns polar too readily with strain or dopants. In PBEsol even the stress-free crystal distorts, by its vibration at (½, ½, ¼), which the real one doesn't.", "A ferroelectric cell's permittivity is that of one frozen domain. So a dopant or strain that makes it more polar can lower it here, and yet raise it at room temperature, by bringing the Curie point nearer. No such permittivity has a check against measurements.", "A finer k-mesh moved a soft mode's force constant by up to 0.1 eV/Å² in rutile, anatase and SrTiO₃, which is about 3% of a permittivity of 100, and 30% of one of 1,000. Equivalent axes can differ by as much. Four cases were repeated whole on finer meshes, which moved their gaps by under 1%.", "In the first 63 repeats in Quantum ESPRESSO, with other potentials, PBEsol's 1/ε differed by a median 3%. Soft crystals differed more: KTaO₃'s permittivity was about 330 here and 2,500 there, and BaO's 109 and 75.", "A doped cell is one arrangement, and not an average over them. So the arrangement, and the cell's shape, can decide the sign of a change, and of a trend with the share.", "The learned potential slightly favours polar forms. Of the first 135 cells that were searched again from another seed, two ended lower, by 1 and 4 meV per formula unit. "], "doubts": ["Some of these results are doubtful; see the notes after them."], "static_permittivity_along_a_b_c": {"r²SCAN+rVV10": [87.9, 82.4, 196], "PBEsol": [98.1, 95.0, 260], "LDA": [78.9, 78.1, 159]}, "mean_static_permittivity": {"r²SCAN+rVV10": 122, "PBEsol": 151, "LDA": 105}, "principal_static_permittivities": {"r²SCAN+rVV10": [77.0, 87.8, 201], "PBEsol": [87.0, 102, 265], "LDA": [75.0, 81.3, 160]}, "optical_permittivity_along_a_b_c": {"PBEsol on the r²SCAN+rVV10 structure": [6.39, 6.34, 7.52], "PBEsol": [6.33, 6.29, 7.47], "LDA": [6.48, 6.46, 7.62]}, "along c (the most polarisable axis in PBEsol)": {"static_permittivity's_numerical_range": {"r²SCAN+rVV10": [176, 226], "PBEsol": [219, 371], "LDA": [149, 172]}, "permittivity_between_fields_of_±1_MV_per_cm": {"r²SCAN+rVV10": 150, "PBEsol": 189, "LDA": 139}, "polarisation_gained_in_each_field_uC_per_cm2": {"r²SCAN+rVV10": [13.73, 12.69], "PBEsol": [20.26, 13.02], "LDA": [13.25, 11.26]}, "energy_stored_in_each_field_J_per_cm3": {"r²SCAN+rVV10": [6.13, 5.54], "PBEsol": [7.9, 5.58], "LDA": [6.37, 5.2]}}, "soft_mode_along_a_b_c_per_cm": {"r²SCAN+rVV10": [81, 192, 45], "PBEsol": [79, 82, 33], "LDA": [190, 93, 56]}, "its_share_of_the_ions'_permittivity": {"r²SCAN+rVV10": [0.12, 0.22, 0.23], "PBEsol": [0.27, 0.25, 0.29], "LDA": [0.1, 0.14, 0.11]}, "the_cell's_lowest_and_highest_optical_vibration_per_cm": {"PBEsol": [33, 946]}, "gap_eV": {"r²SCAN+rVV10": 2.41, "PBEsol": 2.06, "LDA": 2.0, "HSE06": 3.61, "dielectric-dependent hybrid": 3.4}, "dielectric-dependent_hybrid's_share_of_exact_exchange": 0.148, "space_group": {"r²SCAN+rVV10": "P1, with a polar distortion", "PBEsol": "P1, with a polar distortion", "LDA": "P1, with a polar distortion"}, "a_b_c_A": {"r²SCAN+rVV10": [4.601, 4.606, 2.936], "PBEsol": [4.61, 4.617, 2.926], "LDA": [4.561, 4.565, 2.903]}, "angles_deg": {"r²SCAN+rVV10": [89.9, 89.8, 89.1], "PBEsol": [89.9, 89.8, 89.0], "LDA": [90.0, 89.9, 89.2]}, "volume_per_formula_unit_A3": {"r²SCAN+rVV10": 31.1, "PBEsol": 31.13, "LDA": 30.23}, "mean_polar_shift_of_Ti_along_a_b_c_A": {"r²SCAN+rVV10": [-0.004, -0.002, -0.056], "PBEsol": [-0.006, -0.001, -0.068], "LDA": [-0.003, 0.0, -0.052]}, "polarisation_of_the_ions'_shifts_by_formal_charges_uC_per_cm2": {"r²SCAN+rVV10": 12.9, "PBEsol": 14.7, "LDA": 11.4}, "what_explains_them_in_r²SCAN+rVV10": {"by_element": {"Ti": {"mean_bond_A": 1.935, "shortest_bond_A": 1.747, "coordination": 5.5, "largest_shift_A": 0.37, "mean_PBEsol_born_charge_along_a_b_c_e": [5.68, 5.64, 6.88]}, "Be": {"mean_bond_A": 1.559, "shortest_bond_A": 1.527, "coordination": 3.0, "largest_shift_A": 0.88, "mean_PBEsol_born_charge_along_a_b_c_e": [2.37, 1.74, 2.62]}, "O": {"largest_shift_A": 0.2, "mean_PBEsol_born_charge_along_a_b_c_e": [-2.82, -2.77, -3.4]}}, "framework's_bonds": {"ideal": 69, "lost": 2, "new": 0}, "cations_on_the_sites_beside_each_anion_vacancy": ["Be Ti Ti"], "valence_edge": {"over_the_mean_potential_at_the_oxygen_cores_eV": 122.66, "elements'_shares": {"O": 0.97}}, "conduction_edge": {"over_the_mean_potential_at_the_oxygen_cores_eV": 125.07, "elements'_shares": {"Ti": 0.95, "O": 0.05}}}, "changes": {"from": "rutile TiO₂, stress-free", "1000 over the mean static permittivity": {"r²SCAN+rVV10": 5.1, "PBEsol": 4.5, "LDA": 5.4, "methods_agree_on_the_sign": "yes"}, "the permittivity between fields of ±1 MV/cm along the most polarisable axis": {"r²SCAN+rVV10": -154.0, "PBEsol": -226.0, "LDA": -133.0, "methods_agree_on_the_sign": "yes"}, "the gap, in eV": {"r²SCAN+rVV10": 0.2, "PBEsol": 0.19, "LDA": 0.16, "HSE06": 0.21, "dielectric-dependent hybrid": 0.4, "methods_agree_on_the_sign": "yes"}}, "r²SCAN+rVV10_structure": {"cell_A": [[4.638, 4.643, 0.014], [4.564, -4.569, 0.003], [-0.016, -0.011, -8.807]], "fractional_positions": {"Ti": "0.0189 0.4962 0.8331; 0.0022 0.4944 0.4986; 0.9934 0.4961 0.1670; 0.4930 0.9955 0.8601; 0.9778 0.9973 0.6659; 0.4788 0.9972 0.5253; 0.0592 0.9926 0.3314; 0.9816 0.9959 0.9999; 0.5144 0.4877 0.6680; 0.4983 0.5086 0.3280; 0.5096 0.5082 0.0055", "Be": "0.4009 0.0866 0.1595", "O": "0.0007 0.1931 0.8286; 0.0041 0.8022 0.8309; 0.1989 0.4960 0.6622; 0.9974 0.1878 0.4918; 0.0003 0.8045 0.4921; 0.1981 0.4988 0.3323; 0.0005 0.1895 0.1735; 0.9953 0.8040 0.1714; 0.1974 0.4972 0.0011; 0.5025 0.2996 0.8296; 0.2974 0.9975 0.6699; 0.6931 0.9952 0.6657; 0.5084 0.2952 0.4984; 0.3355 0.0028 0.3225; 0.5008 0.3001 0.1657; 0.2986 0.0090 0.0092; 0.7049 0.0001 0.9906; 0.4984 0.6941 0.8317; 0.5055 0.6997 0.4971; 0.5115 0.6856 0.1662; 0.8088 0.4991 0.6638; 0.8083 0.4962 0.3325; 0.8103 0.4962 0.9973"}}, "notes_on_the_results": {"doubts": ["In PBEsol a vibration that carries a dipole is so soft that the static permittivity along c (the most polarisable axis in PBEsol) is uncertain by more than 20%.", "In r²SCAN+rVV10, PBEsol and the LDA the cell is polar, so its permittivity may be a frozen ferroelectric's, and far from that at room temperature."]}, "run_times": ["a search with the learned potential PET-MAD, 3 runs (35 atoms): 132 to 198 s each on 16 vCPUs (AMD EPYC, Intel Xeon).", "a search with the learned potential PET-MAD, 3 runs (35 atoms): 187 to 335 s each on 32 vCPUs (AMD EPYC, Intel Xeon).", "PBEsol relaxation in VASP, 16 runs (35 atoms): 254 to 1,209 s each on 32 vCPUs (AMD EPYC, Intel Xeon).", "PBEsol forces on displaced atoms in VASP, 19 runs (35 atoms): 944 to 2,683 s each on 32 vCPUs (AMD EPYC, Intel Xeon).", "r²SCAN+rVV10 relaxation in VASP, 5 runs (35 atoms): 1,081 to 1,535 s each on 32 vCPUs (AMD EPYC, Intel Xeon).", "PBEsol permittivity and Born charges by perturbation theory in VASP, 3 runs (35 atoms): 799 to 2,820 s each on 32 vCPUs (AMD EPYC).", "r²SCAN+rVV10 forces on displaced atoms in VASP, 17 runs (35 atoms): 542 to 1,378 s each on 32 vCPUs (AMD EPYC, Intel Xeon).", "LDA relaxation in VASP, 5 runs (35 atoms): 169 to 1,315 s each on 32 vCPUs (AMD EPYC, Intel Xeon).", "LDA forces on displaced atoms in VASP, 7 runs (35 atoms): 192 to 1,629 s each on 32 vCPUs (AMD EPYC).", "r²SCAN+rVV10 relaxation under constant forces in VASP, 4 runs (35 atoms): 801 to 1,316 s each on 32 vCPUs (AMD EPYC).", "r²SCAN+rVV10 levels on a fine mesh in VASP (35 atoms): 592 s on 32 vCPUs (AMD EPYC).", "PBEsol relaxation under constant forces in VASP, 2 runs (35 atoms): 684 to 854 s each on 32 vCPUs (AMD EPYC).", "PBEsol levels on a fine mesh in VASP, 4 runs (35 atoms): 217 to 455 s each on 32 vCPUs (AMD EPYC, Intel Xeon).", "LDA permittivity and Born charges by perturbation theory in VASP (35 atoms): 723 s on 32 vCPUs (AMD EPYC).", "LDA relaxation under constant forces in VASP, 2 runs (35 atoms): 437 to 450 s each on 32 vCPUs (AMD EPYC).", "LDA levels on a fine mesh in VASP (35 atoms): 390 s on 32 vCPUs (AMD EPYC).", "HSE06 single point in VASP, 3 runs (35 atoms): 807 to 1,866 s each on 32 vCPUs (AMD EPYC).", "dielectric-dependent hybrid single point in VASP (35 atoms): 1,370 s on 32 vCPUs (AMD EPYC)."]}